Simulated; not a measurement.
{"formula": "RbInSnBr6", "space_group": "P312", "property": "Bader charges", "method": {"name": "r²SCAN+rVV10, with Bader's analysis of the density", "program": "our DFT code", "known_error": "In our tests on over 100 crystals, our DFT code's and VASP's mean charges of an element differed by 0.01 e in the median, and by about 0.3 e at most, in perchlorates, where our DFT code's match a calculation with all the electrons."}, "notes": ["A Bader charge is not an oxidation state: in a salt it's usually smaller, and in an alloy it also counts how the atoms share the space.", "Our own script averages the atoms' charges, and gives any maximum of the density on a bond between two like atoms of a non-metal or metalloid to those atoms.", "The values leave out spin–orbit coupling.", "The remaining notes are on the crystal's structure and ground state.", "The gap of a halide in r²SCAN+rVV10 is typically 25 to 35% too narrow, by our tests."], "values": {"mean_charges_e": {"Rb": 0.86, "In": 1.55, "Sn": 1.21, "Br": -0.6}, "mean_basin_volumes_Å3": {"Rb": 29.6, "In": 15.2, "Sn": 24.0, "Br": 41.8}}, "structure": {"cell": {"a": 7.408, "c": 7.058}, "sites": [["Rb", "1a", 0, 0, 0], ["In", "1d", "1/3", "2/3", 0.5], ["Sn", "1f", "2/3", "1/3", 0.5], ["Br", "6l", 0.029, 0.3857, 0.2743]], "relaxed_in": "r²SCAN+rVV10", "starting_structure": "a calculated one from the Alexandria database"}, "ground_state": {"method": "r²SCAN+rVV10", "program": "our DFT code", "energy_above_hull_meV_per_atom": 53, "magnetic_order": "none"}, "notes_on_the_results": {"notes": ["The basins leave out 5% of the cell, where the density is under 0.001 electrons per bohr³."]}, "run_times": {"this_property": ["Our DFT code, r²SCAN+rVV10 single point with Bader charges (9 atoms, 150 k-points): 42 s on 4 vCPUs (Intel Xeon)."]}}